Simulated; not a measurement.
{"formula": "SrIr6Si4", "space_group": "P-6m2", "property": "Bader charges", "method": {"name": "r²SCAN, with Bader's analysis of the density", "program": "our DFT code", "known_error": "In our tests on over 100 crystals, our DFT code's and VASP's mean charges of an element differed by 0.01 e in the median, and by about 0.3 e at most, in perchlorates, where our DFT code's match a calculation with all the electrons."}, "notes": ["Sites are numbered by element in the order of the structure's list, and are given only where an element's atoms differ by 0.05 e or more.", "A Bader charge is not an oxidation state: in a salt it's usually smaller, and in an alloy it also counts how the atoms share the space.", "Our own script averages the atoms' charges, and gives any maximum of the density on a bond between two like atoms of a non-metal or metalloid to those atoms.", "Electrons between the atoms, as in an electride, count as an atom's unless the density has a maximum there.", "The values leave out spin–orbit coupling."], "structure": {"cell": {"a": 7.031, "c": 3.838}, "sites": [["Sr", "1a", 0, 0, 0], ["Ir", "3j", 0.5328, 0.4672, 0], ["Ir", "3k", 0.2007, 0.7993, 0.5], ["Si", "1c", "1/3", "2/3", 0], ["Si", "3k", 0.8013, 0.1987, 0.5]], "relaxed_in": "r²SCAN", "starting_structure": "a calculated one from the Alexandria database"}, "values": {"mean_charges_e": {"Sr": 1.36, "Ir": -0.97, "Si": 1.11}, "charges_of_unlike_sites_e": {"Ir1": -0.94, "Ir2": -1.0, "Si1": 1.55, "Si2": 0.97}, "mean_basin_volumes_Å3": {"Sr": 15.1, "Ir": 18.6, "Si": 9.4}}, "ground_state": {"method": "r²SCAN", "program": "our DFT code", "energy_above_hull_meV_per_atom": 2, "magnetic_order": "none"}, "run_times": {"this_property": ["Our DFT code, r²SCAN single point with Bader charges (11 atoms, 637 k-points): 54 s on 4 vCPUs (AMD EPYC)."]}}